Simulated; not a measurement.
{"formula": "CsAsP2Se7", "space_group": "C2", "property": "spin–orbit splittings at the band edges", "method": {"name": "r²SCAN with spin–orbit coupling", "program": "dft", "known_error": "In our tests on 11 semiconductors with no atom heavier than tellurium, r²SCAN's split-off energies were typically 5% under the measured ones (in Carrier and Wei, arXiv:cond-mat/0403409), while its gaps are usually too narrow, and its spin splittings have had only one test against measurement (Sakano et al., arXiv:1205.3005)."}, "notes": ["The bands, and so the gap, were made self-consistent with spin–orbit coupling, with no atom moved.", "Coordinates of k are in the reciprocal axes of the conventional cell.", "The remaining notes are on the crystal's structure and ground state.", "The gap in r²SCAN+rVV10 is typically 20 to 30% too narrow, by our tests."], "structure": {"cell": {"a": 9.218, "b": 10.215, "c": 6.884, "beta": 98.53}, "sites": [["Cs", "2a", 0, 0, 0], ["As", "2b", 0, 0.5973, 0.5], ["P", "4c", 0.1963, 0.2436, 0.5844], ["Se", "2b", 0, 0.105, 0.5], ["Se", "4c", 0.1342, 0.4112, 0.7478], ["Se", "4c", 0.1581, 0.6225, 0.2068], ["Se", "4c", 0.1967, 0.7722, 0.6754]], "relaxed_in": "r²SCAN+rVV10", "starting_structure": "a calculated one from the Open Quantum Materials Database"}, "values": {"r²SCAN_gap_without_the_coupling_eV": 1.55, "r²SCAN_gap_with_the_coupling_eV": 1.52, "valence_top_at": "near k = (0.58, 0, 0.21)", "conduction_bottom_at": "near k = (0, 0, 0.02)", "valence_spin_splitting_meV": 61, "conduction_spin_splitting_meV": 8, "conduction_spin_splitting_coefficient_α_eV_Å": 0.26}, "ground_state": {"method": "r²SCAN+rVV10", "program": "dft", "energy_above_hull_meV_per_atom": 4, "magnetic_order": "none"}, "notes_on_the_results": {"notes": ["Without the coupling, neither edge is a threefold level that lies clear of the other bands, so no split-off energy is given.", "Spins at the valence edge: the band's two branches lie 61 meV apart, with their spins roughly along [1 0 0]. The edge is a valley away from the k-points at which time reversal makes them meet, so it has no linear coefficient. Of such points the band comes nearest to the edge at the zone-boundary point k = (0, 1, 0), 113 meV lower, near which its branches part by 2αk, with α of 0.17 eV Å along [3 0 −1], 0.07 roughly along [1 0 3], and next to nothing at right angles to both.", "Spins at the conduction edge: the band's two branches lie 7.5 meV apart. The edge lies 0.019 Å⁻¹ from Γ, where time reversal makes them meet, and 1.7 meV lower than the band there. Near Γ they part by 2αk, with a linear coefficient α of 0.26 eV Å roughly along [1 0 1] and 0.10 across it. The spins mix Rashba's pattern with a radial one. Their component along any one axis makes up at most 81% of their squared length, with each direction of k weighted by its splitting squared. Rashba's pattern makes up 17% of the spins' squared length, with the same weights."]}, "run_times": {"this_property": ["r²SCAN single point, 2 runs (11 atoms): 10 s (36 k-points) and 38 s (128 k-points) on 4 vCPUs (Intel Xeon).", "r²SCAN single point with band energies (11 atoms, 36 k-points, bands at 73 k-points): 8 s on 16 vCPUs (AMD EPYC).", "r²SCAN single point with band energies, 2 runs (11 atoms, 36 k-points): 13 s (bands at 11 k-points) and 18 s (bands at 22 k-points) on 4 vCPUs (Intel Xeon).", "r²SCAN+SOC single point with band energies (11 atoms, 36 k-points, with a search for the band edges over many further k-points): 64 s on 16 vCPUs (Intel Xeon).", "Together these used 24 vCPU-minutes."]}}